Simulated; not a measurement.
{"formula": "InAlCr2O6", "space_group": "R3", "property": "lattice thermal conductivity", "of": {"temperature_K": 300}, "method": {"name": "the phonons' Boltzmann equation with three-phonon, four-phonon and isotope scattering but none by spins, and wave-like tunnelling between branches, on forces from r²SCAN+U", "program": "The DFT code, phono3py 4.13 and FourPhonon 1.3, with our own scripts for the force constants", "known_error": "In our test of r²SCAN near 300 K on 44 crystals that are bonded in three dimensions, it lay typically 13% above single crystals' measured values and 50% above polycrystals', and one in ten was off by a factor of 2. None of those was a metal or a magnet, or held hydrogen."}, "notes": ["In and Al are ordered here on sites with like surroundings, over which a real sample may mix them at random. The conductivity is the ordered model's. Scattering by disorder is left out, so the disordered alloy's may be several times lower, above all where it mixes unlike masses.", "The conductivity is a mean over directions, for the perfect lattice as it is at 0 K, whether or not that survives to this temperature.", "The force constants were fitted to the forces in 142 randomly displaced supercells, with Born charges found by perturbation theory with PBEsol+U, on the crystal as relaxed in that, with a U of 2.8 eV on Cr.", "The forces are those of the ferromagnetic state that was calculated, at 0 K. Heat that the spins carry is left out, and so is their scattering of phonons. That scattering would lower the lattice's part, above all where the spins are disordered. In our test at 300 K, MnF₂, MnO and MnTe, and NiO and Fe₂O₃ with a U, came out at 0.7 to 1.4 times their measured conductivities, but Cr₂O₃ at 3.4 times.", "The strongest bonds set the cubic forces' share, which says little of a loosely held atom.", "The carriers' medians are weighted by the heat that each mode carries, and that of the free path needn't be the product of the other two. These medians follow whichever modes still carry the heat, so more scattering can raise them.", "Branches are counted from the lowest at each wavevector.", "The phonons' mesh has 1,089 wavevectors, and a listed mode's share of the heat is that of all its equivalent wavevectors together. The modes nearest Γ also stand for the longer waves that the mesh misses, so their shares, and those of the lowest frequencies, depend on the mesh.", "Tunnelling between branches is in the conductivity, and is left out of the shares of the heat and of the medians.", "The grains' walls are taken to scatter every phonon. The values by axis within one grain include tunnelling.", "An element's sites are numbered in the order in which the structure lists them.", "The heat capacity and the diffusivity too are the vibrations' alone.", "Wavevectors q are in the reciprocal axes of the conventional cell.", "The remaining notes are on the crystal's structure and ground state.", "In our tests on oxides, the gap in r²SCAN with a U missed measured ones by 0.5 eV on average, and was about as often too wide as too narrow.", "r²SCAN+U can choose the wrong magnetic order, or give one to a crystal that really has none."], "values": {"conductivity_W_per_m_K": 16, "conductivity_by_axis_W_per_m_K": {"a": 16, "b": 16, "c": 16}, "isotopically_pure_conductivity_W_per_m_K": 16, "conductivity_in_100_nm_grains_W_per_m_K": 7.5, "conductivity_by_axis_within_one_100_nm_grain_W_per_m_K": {"a": 7.4, "b": 7.4, "c": 7.6}, "frequency_below_which_heat_is_carried_in_100_nm_grains_cm-1": {"50%": 107, "90%": 302}, "percent_of_heat_by_the_lowest_three_branches_in_100_nm_grains": 72, "lattice_thermal_diffusivity_mm2_per_s": 5.4, "isochoric_heat_capacity_MJ_per_m3_K": 2.93, "heat_carriers": {"median_free_path_nm": 130, "median_speed_km_per_s": 4.1, "median_lifetime_ps": 24, "percent_of_heat_capacity_that_carries_half_the_heat": 0.41}, "frequency_below_which_heat_is_carried_cm-1": {"50%": 78, "90%": 238}, "percent_of_heat_by_frequency_cm-1": {"0 to 50": 22, "50 to 100": 47, "100 to 150": 18, "150 to 200": 1, "200 to 250": 3, "250 to 300": 4, "over 300": 5}, "percent_of_heat_by_branch": {"1": 28, "2": 28, "3": 30, "4": 1, "5": 1, "6": 3, "7 to 30": 8}, "modes_that_carry_the_most_heat": [{"branch": 3, "at": "q = (1/11, 0, 0)", "equivalent_wavevectors": 6, "frequency_cm-1": 57, "speed_km_per_s": 8.0, "lifetime_ps": 69, "percent_of_heat": 10.3}, {"branch": 3, "at": "q = (0, 0, 1/3)", "equivalent_wavevectors": 2, "frequency_cm-1": 62, "speed_km_per_s": 7.2, "lifetime_ps": 83, "percent_of_heat": 4.6}, {"branch": 2, "at": "q = (1/11, 0, 0)", "equivalent_wavevectors": 6, "frequency_cm-1": 32, "speed_km_per_s": 4.6, "lifetime_ps": 90, "percent_of_heat": 4.5}, {"branch": 1, "at": "q = (1/11, 0, 0)", "equivalent_wavevectors": 6, "frequency_cm-1": 30, "speed_km_per_s": 4.2, "lifetime_ps": 92, "percent_of_heat": 3.8}, {"branch": 1, "at": "q = (0, 1/11, 1/3)", "equivalent_wavevectors": 6, "frequency_cm-1": 45, "speed_km_per_s": 4.1, "lifetime_ps": 92, "percent_of_heat": 3.6}, {"branch": 1, "at": "q = (1/11, 0, 1/3)", "equivalent_wavevectors": 6, "frequency_cm-1": 45, "speed_km_per_s": 4.1, "lifetime_ps": 80, "percent_of_heat": 3.1}, {"branch": 2, "at": "q = (0, 1/11, 1/3)", "equivalent_wavevectors": 6, "frequency_cm-1": 49, "speed_km_per_s": 4.5, "lifetime_ps": 60, "percent_of_heat": 2.9}, {"branch": 3, "at": "q = (1/11, 0, 1/3)", "equivalent_wavevectors": 6, "frequency_cm-1": 83, "speed_km_per_s": 7.3, "lifetime_ps": 22, "percent_of_heat": 2.8}], "heat_capacity_weighted_anharmonic_linewidth_percent_of_frequency": 0.92, "cubic_forces_at_classical_thermal_displacements_percent_of_harmonic": 13, "four_phonon_percent_of_heat_carrying_phonons_scattering": 2, "tunnelling_percent_of_conductivity": 1}, "structure": {"cell": {"a": 5.071, "c": 13.647}, "sites": [["In", "3a", 0, 0, 0], ["Al", "3a", 0, 0, 0.4881], ["Cr", "3a", 0, 0, 0.2864], ["Cr", "3a", 0, 0, 0.7921], ["O", "9b", 0.0179, 0.3449, 0.5491], ["O", "9b", 0.0269, 0.7285, 0.3906]], "relaxed_in": "r²SCAN+U (U = 1 eV on Cr)", "starting_structure": "a calculated one from the Alexandria database"}, "ground_state": {"method": "r²SCAN+U", "program": "dft", "energy_above_hull_meV_per_atom": 54, "magnetic_order": "ferromagnetic"}, "notes_on_the_results": {"notes": ["The conductivity would be 2% higher without four-phonon scattering, and unchanged in the relaxation-time approximation.", "Our own correction for the longest sound waves, which phono3py's mesh samples poorly, gives 17% of the conductivity.", "By the fitted force constants, the lowest optical mode at Γ is 172 cm⁻¹, moving the atoms mostly along c, with 58% of its kinetic energy on In, 23% on Cr (23% on Cr1) and 14% on O; and the lowest mode of the waves that double the cell, at q = (0, 1/2, 1), is 117 cm⁻¹, with 75% of its kinetic energy on In, 12% on Cr and 11% on O. A mode can be low because its atoms are heavy, so these shares needn't show which atom is held most loosely.", "A separate calculation of its harmonic spectrum, by frozen waves, found no imaginary mode at its own wavevectors."]}, "run_times": {"this_property": ["Drawing of randomly displaced supercells: 1 s on 4 vCPUs (AMD EPYC).", "r²SCAN+U single point, 114 runs (spin-polarised): from 9 s (30 atoms, 18 k-points) to 22 s (50 atoms, 16 k-points) on 16 vCPUs, summing to 28 min.", "r²SCAN+U single point, 32 runs (spin-polarised): from 15 s (30 atoms, 9 k-points) to 34 s (40 atoms, 2×2×2 k-mesh) on 4 vCPUs, summing to 12 min.", "PBEsol+U single point, 2 runs (10 atoms, spin-polarised): 8 s (98 k-points) and 23 s (432 k-points) on 4 vCPUs (Intel Xeon).", "PBEsol+U relaxation (10 atoms, 98 k-points, spin-polarised, 5 steps): 15 s on 4 vCPUs (AMD EPYC).", "PBEsol+U single point with band energies (10 atoms, 432 k-points, bands at 92 k-points, spin-polarised): 9 s on 16 vCPUs (AMD EPYC).", "PBEsol+U single point with band energies, 2 runs (10 atoms, 432 k-points, spin-polarised): 19 s (bands at 23 k-points) and 24 s (bands at 15 k-points) on 4 vCPUs.", "PBEsol+U DFPT permittivity and Born charges with their ground state (10 atoms, 162 k-points, further k-points of its own for the field's response, spin-polarised): 23 s on 16 vCPUs (AMD EPYC).", "phono3py and FourPhonon, phonon Boltzmann transport with three-phonon scattering and randomly sampled four-phonon processes, after a fit of force constants to given forces (10 atoms, 1,089 three-phonon q-points): 4.0 min on 16 vCPUs (AMD EPYC).", "Together these used 9.5 vCPU-hours."]}}